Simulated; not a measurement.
{"formula": "HfVSi2O7", "space_group": "C2", "property": "relaxed structure and formation energy", "method": {"name": "r²SCAN+U (U = 1 eV on V)", "program": "dft", "known_error": "On oxides and halides with a U in our tests, it missed measured formation enthalpies by 0.03 eV per atom and volumes by 1% on average. Its competing phases and elements may have used any of our builds. Put on one zero, their energies agreed within 0.13 meV per atom in nine of ten, but about one magnetic run in fifty ended in another state."}, "notes": ["A learned potential took the relaxation's first steps, and DFT finished it. No distortion of lower symmetry was looked for, except any that an order of spins or orbitals brings, so the crystal may be unstable against one.", "The values with spin–orbit coupling rest on a further run, with no atom moved and the spins started along c. All the others leave it out.", "The hull is built from a list of measured and predicted phases of these elements, in the same method. Most of those were relaxed by a learned potential and then loosely by DFT, which in a few left the potential's cell as it was.", "The energies of the metals with a U, and of O₂, F₂ and Cl₂, each have a shift that is fitted to measured formation enthalpies.", "A label such as O1 counts that element's sites, in the structure's order.", "The formation energy is relative to hcp Hf, V's fitted energy, diamond Si and O₂'s fitted energy.", "Our list of phases has no other structure of this formula, so none was compared.", "Its gap is called direct or indirect in the zone of the magnetic cell, which is twice as large as the crystal's primitive cell and folds its bands.", "In our tests on oxides, the gap in r²SCAN with a U missed measured ones by 0.5 eV on average, and was about as often too wide as too narrow.", "r²SCAN+U can choose the wrong magnetic order, or give one to a crystal that really has none."], "structure": {"cell": {"a": 6.549, "b": 8.505, "c": 4.71, "beta": 102.14}, "sites": [["Hf", "2a", 0, 0, 0], ["V", "2a", 0, 0.3754, 0], ["Si", "4c", 0.2219, 0.6847, 0.4091], ["O", "2b", 0, 0.6733, 0.5], ["O", "4c", 0.1119, 0.1847, 0.2809], ["O", "4c", 0.2226, 0.8441, 0.2149], ["O", "4c", 0.2504, 0.0303, 0.7838]], "relaxed_in": "r²SCAN+U (U = 1 eV on V)", "before_relaxation": {"source": "a calculated one from the Open Quantum Materials Database", "space_group": "C2", "cell": {"a": 6.6, "b": 8.527, "c": 4.694, "beta": 101.97}, "sites": [["Hf", "2a", 0, 0, 0], ["V", "2a", 0, 0.378, 0], ["Si", "4c", 0.2214, 0.6838, 0.4096], ["O", "2b", 0, 0.6647, 0.5], ["O", "4c", 0.1117, 0.1845, 0.2799], ["O", "4c", 0.2182, 0.8449, 0.2167], ["O", "4c", 0.2481, 0.0299, 0.7853]]}}, "values": {"formation_energy_eV_per_atom": -3.144, "energy_above_hull_meV_per_atom": 48, "band_gap_eV": 2.56, "gap_is_direct": false, "least_direct_gap_eV": 2.59, "density_g_per_cm3": 5.15, "volume_Å3_per_atom": 11.66, "magnetic_order": "antiferromagnetic", "kind_of_order_is_decided_in_this_method": true, "net_moment_μB_per_formula_unit": 0.0, "formation_energy_with_spin_orbit_eV_per_atom": -3.143, "band_gap_with_spin_orbit_eV": 2.55, "dimensions_of_bonding": 3, "is_polar": true, "nearest_neighbours_Å": {"Si–O": 1.6, "Hf–O": 2.07, "V–O": 2.12}, "neighbours": {"Hf": "6 O (2 at 2.07, 2 at 2.09 and 2 at 2.12 Å)", "V": "6 O (2 at 2.12, 2 at 2.18 and 2 at 2.27 Å)", "Si": "4 O (1 at 1.60, 2 at 1.63 and 1 at 1.64 Å) [SiO₄ tetrahedron, angles 103 to 115°]", "O1": "2 Si at 1.60 Å (173° apart)", "O2, O3 and O4": "1 Si at 1.63 to 1.64 Å, 1 Hf at 2.07 to 2.12 Å and 1 V at 2.12 to 2.27 Å"}, "shortest_distances_of_other_pairs_Å": {"Hf–V": 3.19, "Si–Si": 3.2, "Hf–Si": 3.31, "V–Si": 3.34}, "lowest_mixture_of_other_formulas": [{"formula": "HfSiO4", "space_group": "I4_1/amd", "share_of_atoms": 0.545, "formation_energy_eV_per_atom": -3.55, "structure_is_from": "the Materials Project"}, {"formula": "V2SiO4", "space_group": "Fd-3m", "share_of_atoms": 0.318, "formation_energy_eV_per_atom": -2.609, "structure_is_from": "the Materials Project"}, {"formula": "SiO2", "space_group": "P3_221", "share_of_atoms": 0.136, "formation_energy_eV_per_atom": -3.12, "structure_is_from": "the Materials Project"}], "energy_above_that_mixture_meV_per_atom": 48}, "notes_on_the_results": {"notes": ["The lowest orders that were compared lie within 1 meV per magnetic atom of each other, so in this method the crystal would order only below about 10 K, if at all, unless other pairs of spins couple more strongly.", "Through its 6 O, Hf shares edges with 3 V, and corners with 6 Si. Through its 6 O, V shares edges with 3 Hf, and corners with 6 Si. Through its 4 O, Si shares corners with 3 Hf, 3 V and 1 Si (Si–O–Si 173°).", "Occupations of the d shells' natural orbitals, out of 1 for each spin, with U = 1 eV on V: V, majority 0.99 × 2, 0.98, 0.13, 0.11 and minority 0.11, 0.09, 0.04 × 2, 0.03."]}, "run_times": {"relaxation_and_ground_state": ["The learned potential PET-OMat, first guess at the structure, which DFT may not use (11 atoms): 9 s on 4 vCPUs (Intel Xeon).", "r²SCAN+U single point, 8 runs: from 18 s (11 atoms, 80 k-points, spin-polarised, light settings) to 62 s (22 atoms, 40 k-points, spin-polarised, light settings) on 4 vCPUs, summing to 4.7 min.", "r²SCAN+U single point, 5 runs (spin-polarised): from 13 s (22 atoms, 40 k-points, light settings) to 40 s (22 atoms, 180 k-points) on 16 vCPUs (AMD EPYC), summing to 1.8 min.", "r²SCAN+U relaxation (11 atoms, 80 k-points, spin-polarised, 6 steps): 13 s on 16 vCPUs (AMD EPYC).", "r²SCAN+U single point with band energies, 3 runs (22 atoms, spin-polarised): from 11 s (24 k-points, bands at 12 k-points) to 69 s (180 k-points, bands at 107 k-points) on 16 vCPUs (AMD EPYC), summing to 2.0 min.", "r²SCAN+U+SOC single point with band energies (22 atoms, 24 k-points, bands at 12 k-points): 82 s on 16 vCPUs (AMD EPYC).", "Together these used 1.8 vCPU-hours."]}}